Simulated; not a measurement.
{"formula": "Ga1.917Gd0.083O3", "space_group": "C2/m", "property": "random alloy", "of": {"alloy": "(Ga1-xGdx)2O3", "x": 0.042}, "method": {"name": "r²SCAN on a special quasirandom cell of 60 atoms, at 0 K and without the entropy of mixing; the gap is HSE06's without spin–orbit coupling, from that cell's highest filled level to its lowest empty one", "program": "The DFT code, and icet 4.0 for the arrangement"}, "notes": ["The gap is that of one small arrangement, whose outermost levels may lie on a few atoms, so it can differ in a larger cell.", "In our tests two codes' mixing energies differed by up to 1.3 meV per atom, which here would be 0.08 eV in the interaction parameter.", "r²SCAN can choose the wrong magnetic order for an end member, or give one to a crystal that really has none.", "The cell holds a single Gd atom, so it shows an isolated impurity and no clusters.", "The distances are means over each shared site's 4 or 6 nearest atoms.", "Gd could take 2 kinds of site, and which it prefers wasn't sought."], "values": {"band_gap_eV": 4.13, "mixing_energy_meV_per_atom": 17.4, "interaction_parameter_eV_per_shared_site": 1.092, "formation_energy_eV_per_atom": -2.136, "net_spin_moment_μB_per_atom": 0.12, "mean_sizes_of_spin_moments_in_atomic_spheres_μB": {"Gd": 6.8}, "density_g_per_cm3": 6.02, "volume_Å3_per_atom": 10.74, "volume_above_vegards_law_percent": 0.8, "mean_nearest_neighbour_distances_Å": {"Ga–O": 1.94, "Gd–O": 2.26}}, "structure": {"cell": {"a": 12.362, "b": 3.069, "c": 5.835, "beta": 103.94}, "sites": [[{"Ga": 0.958, "Gd": 0.042}, "4i", 0.0911, 0, 0.2923], [{"Ga": 0.958, "Gd": 0.042}, "4i", 0.3424, 0, 0.1892], ["O", "4i", 0.1636, 0, 0.6055], ["O", "4i", 0.173, 0, 0.0628], ["O", "4i", 0.4937, 0, 0.7553]], "relaxed_in": "r²SCAN", "starting_structure": "one between the relaxed Ga2O3 and Gd2O3, both begun in the structure of Ga2O3, which is a measured one from the Crystallography Open Database"}, "ground_state": {"method": "r²SCAN", "program": "dft", "energy_above_hull_meV_per_atom": 26}, "notes_on_the_results": {"notes": ["Gd2O3 relaxes far from this structure, into space group P-3m1, and the mixing energy and Vegard's law are taken from that form.", "Among measured and predicted phases the hull is of Ga2O3 (C2/m) and Gd3Ga5O12 (Ia-3d), and lies 9 meV per atom below those end members.", "The cell's spins were started in the antiferromagnetic order that was found for Gd2O3. No other start was tried, so a lower state may exist, and a real alloy's spins may be disordered. The mixing energy is taken from each end member's own lowest state, which for Ga2O3 has no moments.", "One atom has most of the cell's spin, so the net moment is an isolated impurity's, and tells of no order.", "The structure is the supercell's average, in Ga2O3's symmetry, and the atoms lie up to 0.34 Å from its sites. A learned potential took the relaxation's first steps, and DFT finished it.", "The formation energy is relative to α-Ga, ferromagnetic hcp Gd and O₂ molecules."], "on_the_method": {"known_error": "In our tests on crystals other than halides to which it gave 4 to 6 eV, HSE06 missed 14 measured band gaps by 0.4 eV on average, nearly always too narrow, and 28 edges of absorption by as much, either way."}}, "run_times": {"this_property": ["r²SCAN single point, 19 runs: from 9 s (10 atoms, 48 k-points, spin-polarised, light settings) to 31 s (10 atoms, 80 k-points, spin-polarised, light settings) on 4 vCPUs, summing to 5.0 min.", "r²SCAN single point, 9 runs (spin-polarised): from 5 s (20 atoms, 32 k-points, light settings) to 3.0 min (60 atoms, 72 k-points) on 16 vCPUs, summing to 4.5 min.", "r²SCAN relaxation, 2 runs (10 atoms): 25 s (96 k-points, 6 steps) and 47 s (24 k-points, spin-polarised, 16 steps) on 4 vCPUs.", "r²SCAN relaxation, 6 runs (spin-polarised): from 7 s (10 atoms, 48 k-points, 2 steps) to 89 s (60 atoms, 18 k-points, 5 steps) on 16 vCPUs (AMD EPYC), summing to 2.3 min.", "r²SCAN single point with band energies, 3 runs (10 atoms, 96 k-points): from 13 s (bands at 34 k-points) to 35 s (bands at 179 k-points) on 4 vCPUs (Intel Xeon), summing to 63 s.", "r²SCAN single point with band energies, 4 runs (spin-polarised): from 12 s (10 atoms, 288 k-points, bands at 13 k-points) to 5.5 min (60 atoms, 72 k-points, bands at 77 k-points) on 16 vCPUs (AMD EPYC), summing to 9.8 min.", "The learned potential PET-OMat, first guess at the structure, which DFT may not use (10 atoms): 14 s on 4 vCPUs (AMD EPYC).", "The learned potential PET-OMat, relaxations of the shaken end members, with the choice of their supercell (60 atoms): 35 s on 4 vCPUs (AMD EPYC).", "icet and the learned potential PET-OMat, search for a special quasirandom structure, and its relaxation to start DFT from (60 atoms): 49 s on 4 vCPUs (AMD EPYC).", "HSE06 single point with band energies (60 atoms, 12 k-points, bands at 1 k-point, spin-polarised): 2.7 min on 32 vCPUs (AMD EPYC).", "Together these used 6.5 vCPU-hours.", "Its runs, timed or not, include those on its pure end members."]}}